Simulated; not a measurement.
{"formula": "Ca5Al2P6", "space_group": "Pbam", "property": "point defect", "of": {"defect": "P vacancy", "site": ["P", "4h", 0.0139, 0.4121, 0.5]}, "method": {"name": "HSE06 supercell at one k-point, with the atoms held where r²SCAN left them after a search in PBEsol, and corrected for its size", "program": "VASP 6.6.1, with our DFT code for the band gap and the permittivities, and pydefect 0.10.1 for the correction"}, "caution": "Some of these results are doubtful; see the notes after them.", "values": {"host_band_gap_eV": 1.19, "stable_charges": [1, 0, -1], "further_charges_may_be_stable": true, "transition_levels": [{"charges": "+1/0", "above_valence_band_eV": 0.71, "below_conduction_band_eV": 0.48}, {"charges": "0/-1", "above_valence_band_eV": 0.99, "below_conduction_band_eV": 0.2}]}, "structure": {"cell": {"a": 11.111, "b": 12.765, "c": 4.026}, "sites": [["Ca", "2a", 0, 0, 0], ["Ca", "4g", 0.0891, 0.2536, 0], ["Ca", "4g", 0.1782, 0.5101, 0], ["Al", "4h", 0.1707, 0.7115, 0.5], ["P", "4g", 0.1592, 0.8134, 0], ["P", "4h", 0.0139, 0.4121, 0.5], ["P", "4h", 0.1594, 0.1008, 0.5]], "relaxed_in": "r²SCAN", "starting_structure": "a calculated one from the Alexandria database"}, "ground_state": {"method": "r²SCAN", "program": "our DFT code", "energy_above_hull_meV_per_atom": 12, "magnetic_order": "none"}, "notes_on_the_results": {"notes": ["Charges from +3 to −1 were calculated, in a supercell of 78 atoms whose images lie 11.1 Å apart. There, at one mean-value k-point, away from Γ, VASP relaxed 16 defect structures with PBEsol, and then, with r²SCAN, the best at each charge that the defect held. A relaxation stops, often at its first step in the second functional, once it is predicted to gain under 4 meV more in the first or 8 meV in the second, and that gain is counted. One that runs out of steps may have up to 50 meV left. The size correction (after Kumagai and Oba) uses a static permittivity of 14.8 to 16.6 by axis. Of three sites it is on the one that is lowest at a charge of +1, by 0.96 and 1.17 eV in PBEsol. Its other charges were started only there, and on another site its levels may differ.", "VASP then ran HSE06 on four of the defect's structures and on the perfect cell, with the atoms held. Those are the states that were stable in r²SCAN or might become so, and the hybrid hasn't tested any other charge. The valence-band top is the perfect cell's highest level, moved by r²SCAN's step from its k-point to the true top, and the gap of 1.2 eV is HSE06's by our DFT code.", "As the Fermi level rises through the gap, the defect's charge seems to go from +1 to 0, then −1. (+1/0) lies 0.71 eV above the valence-band top and 0.48 eV below the conduction-band bottom. (0/−1) lies 0.99 eV above the valence-band top and 0.20 eV below the conduction-band bottom.", "Counting from the valence-band top, the study from r²SCAN's energies, in the same gap, has (+1/0) at 0.66 eV; (0/−1) at 1.02 eV.", "At a charge of +1, one P atom nearby moves 2.1 Å, into the empty site (so that the vacancy is then on that atom's site), and then has 1 Al at 2.49 Å and 6 Ca at 2.96 to 3.02 Å. At a charge of 0, with one unpaired electron, its nearest P (at first 2.26 Å away) moves about 0.05 Å inwards, and its nearest Al (at first 2.59 Å away) moves about 0.15 Å outwards. At a charge of −1, its nearest P (at first 2.26 Å away) moves about 0.05 Å outwards, and its nearest Al (at first 2.59 Å away) moves about 0.1 Å inwards.", "Not every starting structure settled in the search for a distortion that traps an electron at a charge of +1, so a lower state at a charge of 0 may have been missed.", "At a charge of +1 the vacancy has moved from the site that is named to a neighbouring one, which may be of another kind. Only the nearest neighbours are listed, so longer bonds may be left out.", "The study in r²SCAN has these doubts, which the hybrid hasn't tested. A separate search, for the crystal's doping limits, found this defect lower, with a formation energy at the valence-band top of 3.26 eV at a charge of −2 and 4.47 eV at −3, though perhaps on another site. So a stable charge or a level may be missing or wrong here.", "The remaining notes are on the crystal's structure and ground state.", "At its size, the gap in r²SCAN is typically 20 to 40% too narrow, by our tests, and can be under half the real one."], "on_the_method": {"known_error": "This sort of defect wasn't checked systematically, but donors' levels deeper than 0.1 eV were 0.3 eV from measured ones on average, and anion vacancies' 0.5 eV."}}, "run_times": {"this_property": ["Our DFT code, r²SCAN single point (26 atoms, 20 k-points): 8 s on 4 vCPUs (AMD EPYC).", "Our DFT code, HSE06 single point with band energies (26 atoms, 32 k-points, bands at 2 k-points): 3.2 min on 32 vCPUs (AMD EPYC).", "Our DFT code, r²SCAN single point with band energies (26 atoms, 63 k-points, bands at 4 k-points): 7 s on 16 vCPUs (AMD EPYC).", "Our DFT code, r²SCAN DFPT Γ-point phonons, permittivity and Born charges with their ground state (26 atoms, 48 k-points, 144-point k-mesh for the density and further k-points of its own for the field's response): 5.3 min on 16 vCPUs (AMD EPYC).", "pydefect, finite-size charge corrections, 20 runs: 2 to 4 s each on 4 vCPUs, summing to 55 s.", "Its runs, timed or not, include those on the perfect crystal, and the semilocal search for the defect's structures."]}}